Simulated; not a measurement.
{"formula": "Zn2Sn2SbAs3", "space_group": "C2", "property": "lattice thermal conductivity", "of": {"temperature_K": 300}, "method": {"name": "the phonons' Boltzmann equation with three-phonon, four-phonon and isotope scattering, and wave-like tunnelling between branches, on forces from r²SCAN+rVV10", "program": "The DFT code, phono3py 4.13 and FourPhonon 1.3, with our own scripts for the force constants", "known_error": "In our test of r²SCAN near 300 K on 44 crystals that are bonded in three dimensions, it lay typically 13% above single crystals' measured values and 50% above polycrystals', and one in ten was off by a factor of 2."}, "notes": ["Sb and As are ordered here on sites with like surroundings, over which a real sample may mix them at random. The conductivity is the ordered model's. Scattering by disorder is left out, so the disordered alloy's may be several times lower, above all where it mixes unlike masses.", "The conductivity is a mean over directions, for the perfect lattice as it is at 0 K, whether or not that survives to this temperature.", "The force constants were fitted to the forces in 178 randomly displaced supercells, without the long-range forces of Born charges, for which the crystal's gap in r²SCAN+rVV10 is too narrow.", "The strongest bonds set the cubic forces' share, which says little of a loosely held atom.", "The carriers' medians are weighted by the heat that each mode carries, and that of the free path needn't be the product of the other two. These medians follow whichever modes still carry the heat, so more scattering can raise them.", "Branches are counted from the lowest at each wavevector.", "The phonons' mesh has 1,210 wavevectors, and a listed mode's share of the heat is that of all its equivalent wavevectors together. The modes nearest Γ also stand for the longer waves that the mesh misses, so their shares, and those of the lowest frequencies, depend on the mesh.", "Tunnelling between branches is in the conductivity, and is left out of the shares of the heat and of the medians.", "The grains' walls are taken to scatter every phonon. The values by axis within one grain have the bulk crystal's tunnelling.", "An element's sites are numbered in the order in which the structure lists them.", "Wavevectors q are in the reciprocal axes of the conventional cell.", "The values leave out spin–orbit coupling.", "The remaining notes are on the crystal's structure and ground state.", "The ground state's two gaps alone don't show whether spin–orbit coupling has inverted the bands.", "With spin–orbit coupling a gap in r²SCAN+rVV10 is usually too narrow, unless the bands are inverted, so it needn't be nearer the real one than the gap without."], "caution": "The crystal's structure or ground state is in some doubt; see the notes after the results.", "structure": {"cell": {"a": 13.328, "b": 5.943, "c": 5.956, "beta": 116.46}, "sites": [["Zn", "4c", 0.1314, 0, 0.8672], ["Sn", "4c", 0.1276, 0.4761, 0.3874], ["Sb", "2a", 0, 0.7682, 0], ["As", "2b", 0, 0.2106, 0.5], ["As", "4c", 0.2498, 0.7372, 0.7707]], "relaxed_in": "r²SCAN+rVV10", "starting_structure": "a calculated one from the Open Quantum Materials Database"}, "values": {"conductivity_W_per_m_K": 13, "conductivity_by_axis_W_per_m_K": {"a": 13, "b": 12, "c": 13}, "isotopically_pure_conductivity_W_per_m_K": 13, "conductivity_in_100_nm_grains_W_per_m_K": 5.2, "conductivity_by_axis_within_one_100_nm_grain_W_per_m_K": {"a": 5.2, "b": 5.2, "c": 5.3}, "frequency_below_which_heat_is_carried_in_100_nm_grains_cm-1": {"50%": 52, "90%": 113}, "percent_of_heat_by_the_lowest_three_branches_in_100_nm_grains": 56, "lattice_thermal_diffusivity_mm2_per_s": 8.7, "isochoric_heat_capacity_MJ_per_m3_K": 1.49, "heat_carriers": {"median_free_path_nm": 230, "median_speed_km_per_s": 2.3, "median_lifetime_ps": 87, "percent_of_heat_capacity_that_carries_half_the_heat": 0.85}, "frequency_below_which_heat_is_carried_cm-1": {"50%": 37, "90%": 90}, "percent_of_heat_by_frequency_cm-1": {"0 to 20": 14, "20 to 40": 41, "40 to 60": 25, "60 to 80": 8, "80 to 100": 5, "100 to 120": 4, "over 120": 3}, "percent_of_heat_by_branch": {"1": 28, "2": 26, "3": 25, "4": 2, "5": 2, "6": 2, "7 to 24": 15}, "modes_that_carry_the_most_heat": [{"branch": 3, "at": "q = (0, 1/11, 0)", "equivalent_wavevectors": 2, "frequency_cm-1": 20, "speed_km_per_s": 3.9, "lifetime_ps": 340, "percent_of_heat": 2.4}, {"branch": 3, "at": "q = (1/5, 0, 0)", "equivalent_wavevectors": 2, "frequency_cm-1": 22, "speed_km_per_s": 4.0, "lifetime_ps": 320, "percent_of_heat": 2.3}, {"branch": 3, "at": "q = (1/5, 1/11, 0)", "equivalent_wavevectors": 4, "frequency_cm-1": 33, "speed_km_per_s": 4.2, "lifetime_ps": 170, "percent_of_heat": 2.2}, {"branch": 3, "at": "q = (0, 1/11, 1/11)", "equivalent_wavevectors": 4, "frequency_cm-1": 34, "speed_km_per_s": 4.3, "lifetime_ps": 150, "percent_of_heat": 2.2}, {"branch": 3, "at": "q = (0, 0, 1/11)", "equivalent_wavevectors": 2, "frequency_cm-1": 24, "speed_km_per_s": 4.2, "lifetime_ps": 240, "percent_of_heat": 1.9}, {"branch": 3, "at": "q = (1/5, 1/11, −1/11)", "equivalent_wavevectors": 4, "frequency_cm-1": 35, "speed_km_per_s": 4.4, "lifetime_ps": 120, "percent_of_heat": 1.9}, {"branch": 3, "at": "q = (1/5, 0, −1/11)", "equivalent_wavevectors": 2, "frequency_cm-1": 26, "speed_km_per_s": 4.3, "lifetime_ps": 210, "percent_of_heat": 1.8}, {"branch": 1, "at": "q = (0, 0, 1/11)", "equivalent_wavevectors": 2, "frequency_cm-1": 13, "speed_km_per_s": 2.6, "lifetime_ps": 480, "percent_of_heat": 1.5}], "heat_capacity_weighted_anharmonic_linewidth_percent_of_frequency": 1.0, "cubic_forces_at_classical_thermal_displacements_percent_of_harmonic": 18, "four_phonon_percent_of_heat_carrying_phonons_scattering": 11, "tunnelling_percent_of_conductivity": 1}, "ground_state": {"method": "r²SCAN+rVV10", "program": "dft", "energy_above_hull_meV_per_atom": 14, "magnetic_order": "none"}, "notes_on_the_results": {"notes": ["The conductivity would be 13% higher without four-phonon scattering, and 1% lower in the relaxation-time approximation.", "Our own correction for the longest sound waves, which phono3py's mesh samples poorly, gives 13% of the conductivity.", "By the fitted force constants, the lowest optical mode at Γ is 58 cm⁻¹, with 32% of its kinetic energy on Sn, 26% on Zn, 24% on As (19% on As2) and 18% on Sb; and the lowest mode of the waves that double the cell, at q = (1/2, 1/2, 1/2), is 44 cm⁻¹, with 35% of its kinetic energy on Sn, 31% on Sb, 19% on As (14% on As1) and 15% on Zn.", "A separate calculation of its harmonic spectrum, by frozen waves, found no imaginary mode at its own wavevectors.", "The remaining notes are on the crystal's structure and ground state.", "In r²SCAN+rVV10, a gap as narrow as this crystal's is often half the real one, or less."]}, "run_times": {"this_property": ["Drawing of randomly displaced supercells: 1 s on 4 vCPUs (Intel Xeon).", "r²SCAN+rVV10 single point, 182 runs: from 11 s (24 atoms, 32 k-points) to 91 s (40 atoms, 24 k-points) on 16 vCPUs, summing to 83 min.", "phono3py and FourPhonon, phonon Boltzmann transport with three-phonon scattering and randomly sampled four-phonon processes, after a fit of force constants to given forces (8 atoms, 1,210 three-phonon q-points): 4.0 min on 16 vCPUs (AMD EPYC).", "Together these used 23 vCPU-hours."]}}